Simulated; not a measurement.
{"formula": "Sr2La3Sn4", "space_group": "P2_1/c", "property": "electric field gradients and quadrupole couplings", "method": {"name": "r²SCAN", "program": "dft", "known_error": "In our tests on 74 crystals, none a known magnet or with a U, 83 quadrupole couplings lay typically 10% from the measured ones, but small ones can be far off, and in four salts with nearly degenerate d orbitals Fe's Mössbauer splittings were mostly 1.6 to 3 times too large."}, "notes": ["The gradients are for atoms at rest. Vzz is the tensor's principal value of largest size. A coupling is the size of eQVzz/h, for the isotope's tabulated quadrupole moment Q (Stone, IAEA, INDC(NDS)-0833, 2021). A site's number counts its element's sites in the structure's order.", "Spin–orbit coupling is left out, which can move the gradients at and beside Sn. In our tests it moved some heavy elements' by next to nothing, and Bi's in Bi₂Se₃ by over half.", "The gradients are those of the magnetic state, whose order, uneven filling of the orbitals or slight distortion can give a site a gradient or an asymmetry that the structure's symmetry forbids. Where it makes a site's atoms differ, the largest is given. An NQR line leaves out the hyperfine field of that order, which would split it.", "The remaining notes are on the crystal's structure and ground state.", "r²SCAN can give a metal moments that are too large, or that the real one lacks, and can choose the wrong order."], "caution": "Some of these results are doubtful; see the notes after them.", "values": {"sites": {"Sr": {"Vzz_1e21_V_per_m2": 3.42, "asymmetry": 0.14, "isotope": "87Sr", "quadrupole_coupling_size_MHz": 25.2, "highest_NQR_line_MHz": 4.2}, "La1": {"Vzz_1e21_V_per_m2": -5.36, "asymmetry": 0.69, "Vzz_axis": "at 12° to its shortest bond (to Sn)", "isotope": "139La", "quadrupole_coupling_size_MHz": 26.7, "highest_NQR_line_MHz": 5.43}, "La2": {"Vzz_1e21_V_per_m2": -5.95, "asymmetry": 0.63, "Vzz_axis": "at 59° to its shortest bond (to Sn)", "isotope": "139La", "quadrupole_coupling_size_MHz": 29.6, "highest_NQR_line_MHz": 6.08}, "Sn1": {"Vzz_1e21_V_per_m2": 17.5, "asymmetry": 0.68}, "Sn2": {"Vzz_1e21_V_per_m2": 20.2, "asymmetry": 0.35}}}, "structure": {"cell": {"a": 8.724, "b": 8.854, "c": 8.475, "beta": 106.5}, "sites": [["Sr", "4e", 0.3038, 0.1822, 0.4241], ["La", "2a", 0, 0, 0], ["La", "4e", 0.2561, 0.6723, 0.2473], ["Sn", "4e", -0.0007, 0.1213, 0.6263], ["Sn", "4e", 0.4155, 0.5348, 0.6291]], "relaxed_in": "r²SCAN", "starting_structure": "a guess, made by putting other elements into another crystal's structure, and relaxing or resizing it with learned potentials"}, "ground_state": {"method": "r²SCAN", "program": "dft", "energy_above_hull_meV_per_atom": 0, "magnetic_order": "ferromagnetic", "kind_of_order_is_decided_in_this_method": false}, "notes_on_the_results": {"notes": ["At Sr, Sn1 and Sn2, a coarser mesh of k-points may change the gradient by up to a quarter, or by 0.04 × 10²¹ V/m² where it is small.", "The remaining notes are on the crystal's structure and ground state.", "The magnetic order is undecided, since the lowest states are too close to rank with confidence."]}, "run_times": {"this_property": ["r²SCAN single point with electric field gradients, 2 runs (18 atoms, spin-polarised): 2.6 min (144 k-points) and 2.9 min (336 k-points) on 16 vCPUs (AMD EPYC)."]}}